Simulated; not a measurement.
{"formula": "NbPd2", "space_group": "Immm", "property": "phonon-limited electrical resistivity", "method": {"name": "Harmonic phonons and their coupling to the electrons by linear response in r²SCAN, without spin–orbit coupling, and then the Boltzmann equation, whose result our own script scales to the converged plasma energy", "program": "dft", "known_error": "In our tests it gave 0.35 to 1.6 times the measured resistivities of 37 compounds, and typically 0.85 times."}, "notes": ["The mesh of phonons stands for a supercell 11 Å wide. The electrons' smearing of 0.4 eV, with which the phonons were calculated, can hide a weak charge-density wave. For the sums over the Fermi surface, the phonons and their coupling were interpolated onto a much denser mesh.", "The resistivity that is given without an axis is the inverse of the conductivity's mean over directions, the mean free path is a mean too, and the plasma energy a root mean square.", "In our tests on 20 superconductors, λ in r²SCAN was typically 1.5 times the value inferred from experiment."], "values": {"resistivity_300K_microohm_cm": 12, "resistivity_by_axis_300K_microohm_cm": {"a": 10, "b": 11, "c": 21}, "resistivity_rise_300K_percent_per_K": 0.36, "resistivity_77K_microohm_cm": 1.9, "resistivity_of_8nm_wire_along_best_of_three_axes_300K_microohm_cm": 16, "current_weighted_mean_free_path_300K_nm": 8.0, "drude_lifetime_300K_fs": 11, "electronic_thermal_conductivity_by_wiedemann_franz_300K_W_per_m_K": 59, "plasma_energy_eV": 6.0, "plasma_energy_by_axis_eV": {"a": 7.1, "b": 6.1, "c": 4.5}, "root_mean_square_fermi_speed_1e6_m_per_s": 0.61, "states_of_both_spins_at_fermi_level_per_eV_per_atom": 0.58, "electron_phonon_coupling_lambda": 0.4, "transport_electron_phonon_coupling": 0.43, "phonon_energy_below_which_half_of_the_transport_coupling_lies_meV": 18, "phonon_energy_below_which_half_of_the_resistivity_at_77K_lies_meV": 16}, "structure": {"cell": {"a": 2.827, "b": 3.93, "c": 8.41}, "sites": [["Nb", "2a", 0, 0, 0], ["Pd", "4i", 0, 0, 0.3336]], "relaxed_in": "r²SCAN", "starting_structure": "a calculated one from the Materials Project"}, "ground_state": {"method": "r²SCAN", "program": "dft", "energy_above_hull_meV_per_atom": 0, "magnetic_order": "none"}, "notes_on_the_results": {"notes": ["In μΩ cm, the resistivity is 1207 times the transport coupling, λ_tr, over the square of the plasma energy in eV, times 0.96 for how fully 300 K excites the phonons, and times 0.91 for the rest: the current favours the states that scatter least, and the bands change within kT of the Fermi level. The rise with temperature and the value at 77 K are by Ziman's formula, which at 77 K lay 10 to 80% above the full Boltzmann equation in our tests.", "The wire is a square one along a, the best of three directions at right angles, whose walls scatter every electron diffusely. Wires in other directions may differ: in our two tests on cubic metals, they gave up to 7% more in NiAl, and about twice as much in ReO₃.", "The mean free path isn't scaled to the converged plasma energy, and its convergence with the mesh for the Fermi surface wasn't checked. With an eighth of the points on the mesh for the Fermi surface, the resistivity comes out 1% higher, and changes by up to 2% along single directions, and the wire's differs by 1%. The full mesh's density of states is within 3% of the converged one. The phonons' own mesh wasn't refined. At q = (0, 0.5, 0.5) and q = (0.5, 0, 0.5) in the reciprocal axes of the cell that is given, where a distortion would double the primitive cell, the phonons are merely interpolated, so an instability there could be missed."]}, "run_times": {"this_property": ["r²SCAN single point (3 atoms, 192 k-points): 4 s on 4 vCPUs (AMD EPYC).", "r²SCAN relaxation (3 atoms, 960 k-points, 5 steps): 11 s on 4 vCPUs (AMD EPYC).", "r²SCAN relaxation (3 atoms, 4,608 k-points, 4 steps): 10 s on 16 vCPUs (AMD EPYC).", "r²SCAN DFPT electron–phonon coupling with its ground state, Boltzmann resistivity and Eliashberg equations (3 atoms, 864 k-points, 32-point q-mesh, 16,384-point fine k- and q-mesh): 49 min on 60 vCPUs (Intel Xeon).", "Together these used 49 vCPU-hours."]}}